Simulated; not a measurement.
{"material": "amorphous Si₅₄Al₂₆K₂₀ oxide", "family": "silicate glasses and oxynitrides", "design": {"base": "Si", "second": "Al", "second_percent": 26, "third": "K", "third_percent": 20, "fourth": null, "fourth_percent": 0, "nitrogen": 0}, "nominal_atomic_percent": {"Al": 10.12, "K": 7.78, "O": 61.09, "Si": 21.01}, "method": "One cell of this glass, which learned potentials quenched from the melt and DFT then relaxed. One cell's values scatter about the glass's. Springs kept the hot anions from pairing. So fast a quench leaves more disorder than a real glass has, and the composition may really crystallise or unmix. VASP then calculated the cells in r²SCAN+rVV10 at one k-point, without spin. A cell counts as relaxed if no force is over 0.15 eV/Å. A learned potential proposes how the ions follow a strain or a field, and directions in which it slides are pinned. That can leave one cell's modulus a fifth too high. The moduli are Voigt's averages, an upper bound. Neighbours are counted within 1.32 times the cation's usual distance to its three nearest anions, and their means are over the cations. The mean bond length averages each kind of bond's median. The formation energy is from the elements' crystals and molecules, whose runs had their own cutoff and k-meshes, with no correction. The electrons' responses are plain r²SCAN's. The spectrum is of independent electrons on a finer mesh, with the empty bands raised by HSE06's shift. Tauc's line is fitted where α is 30,000 to 200,000 per cm, and no gap is given where it ends well below the cells' lowest transitions. The index is at 633 nm, from ε∞ in a finite field, with that spectrum's dispersion.", "check_against_measurements": {"summary": "Against measurements on dense films and bulk glasses of oxides and oxynitrides, this method's mean error, and its root-mean-square error in a change, were: density 1% low and 5% (45 cases); Young's modulus 18% low and 21% (29 cases); index 1% high and 3% (34 cases); dielectric constant κ 3% low and 37% (76 cases); Tauc gap 13% low and 23% (31 cases, and 1 with no value). Over amorphous materials of all sorts, they were 1% high and 2% for 50 bond lengths, and 1% high and 13% for 53 coordination numbers. No formation energy or thermal conductivity was compared.", "properties": {"density": {"bar": "met", "least_change_taken_as_resolved": "12%"}, "Young's modulus": {"bar": "missed, with an error in a change of 21% (23% among films), against a bar of 11% and 64% for predicting no change", "least_change_taken_as_resolved": "26%"}, "refractive index": {"bar": "missed, with an error in a change of 4.1% among films, against a bar of 3.5% and 19% for predicting no change", "least_change_taken_as_resolved": "7%"}, "dielectric constant κ": {"bar": "missed, with an error in a change of 37% (45% among films), against a bar of 15% and 90% for predicting no change", "least_change_taken_as_resolved": "57%"}, "Tauc gap": {"bar": "missed, with an error in a change of 23%, against a bar of 9% and 39% for predicting no change", "least_change_taken_as_resolved": "26%"}, "mean bond length": {"bar": "missed, with an error in a change of 2.7% among films, against a bar of 2% and 22% for predicting no change", "least_change_taken_as_resolved": "4%"}, "mean coordination number": {"bar": "missed, with an error in a change of 13% (15% among films), against a bar of 10% and 69% for predicting no change", "least_change_taken_as_resolved": "17%"}}}, "atoms_in_the_cell": {"Al": 11, "K": 7, "O": 62, "Si": 21}, "density_g_per_cm3": 2.326, "youngs_modulus_gpa": 44.804, "mean_coordination": 4.769, "mean_bond_length_angstrom": 2.102, "formation_energy_ev_per_atom": -2.986, "static_dielectric_constant": 6.177, "refractive_index": 1.488, "tauc_gap_ev": 6.613, "bulk_modulus_gpa": 24.456, "shear_modulus_gpa": 18.752, "electronic_dielectric_constant": 2.189, "hse06_gap_between_levels_at_gamma_ev": 5.924, "failures": [], "structure_from_the_learned_potential": {"cubic_cell_side_angstrom": 11.571, "positions_angstrom": {"Al": [[10.164, 8.385, 6.609], [9.101, 9.543, 1.657], [3.81, 0.896, 5.325], [9.241, 2.477, 7.089], [2.779, 4.509, 1.09], [6.435, 7.513, 1.026], [4.886, 5.207, 4.657], [3.504, 10.942, 7.259], [1.463, 3.71, 9.4], [7.823, 0.494, 2.422], [0.697, 6.889, 5.191]], "K": [[10.45, 0.363, 4.593], [8.333, 5.417, 6.448], [6.669, 6.834, 8.907], [5.502, 2.261, 8.234], [3.559, 9.144, 3.293], [10.973, 1.311, 11.508], [5.297, 2.407, 2.584]], "O": [[6.722, 3.467, 0.236], [2.335, 9.873, 7.849], [0.107, 6.955, 10.406], [0.976, 3.082, 4.452], [5.381, 1.523, 5.597], [8.426, 1.845, 1.442], [0.634, 0.366, 7.572], [6.425, 6.174, 11.43], [5.216, 8.838, 0.971], [1.839, 5.853, 1.535], [4.757, 11.215, 8.457], [2.999, 1.161, 7.007], [2.359, 3.205, 2.135], [9.05, 3.477, 8.538], [3.808, 10.767, 5.562], [11.052, 6.111, 2.87], [11.378, 3.991, 9.739], [6.439, 11.301, 1.57], [3.025, 1.555, 3.971], [6.375, 4.583, 3.933], [9.831, 10.342, 0.266], [6.784, 6.702, 2.462], [5.971, 8.629, 5.813], [8.679, 5.986, 4.025], [0.377, 9.503, 10.658], [4.041, 6.385, 10.118], [10.53, 7.506, 5.025], [2.241, 7.524, 8.751], [1.024, 2.997, 7.094], [4.476, 6.913, 4.305], [1.506, 7.376, 3.719], [2.81, 4.492, 8.5], [5.102, 4.207, 10.055], [9.022, 10.886, 2.717], [3.655, 7.911, 6.645], [7.378, 1.138, 3.969], [5.484, 5.928, 6.298], [7.592, 8.964, 0.802], [2.492, 8.154, 11.232], [10.405, 7.181, 7.876], [4.531, 4.682, 1.043], [7.659, 2.182, 6.424], [3.553, 4.111, 4.359], [4.553, 8.786, 9.546], [10.688, 10.013, 6.826], [6.696, 9.484, 8.212], [10.295, 3.326, 5.942], [8.262, 4.461, 2.009], [9.306, 3.544, 11.235], [0.578, 5.286, 5.786], [8.424, 8.616, 6.485], [1.023, 8.025, 6.436], [9.745, 0.856, 7.261], [9.39, 5.776, 9.797], [2.491, 4.265, 10.891], [0.492, 8.021, 1.296], [7.147, 11.06, 6.077], [10.347, 11.006, 9.332], [9.479, 8.165, 2.609], [9.593, 8.46, 9.978], [1.77, 1.989, 9.3], [6.169, 10.516, 10.629]], "Si": [[10.367, 9.825, 10.437], [0.289, 3.725, 5.795], [10.73, 11.293, 7.763], [9.789, 4.178, 9.793], [2.268, 8.359, 7.358], [10.331, 7.08, 9.468], [6.286, 10.023, 0.615], [0.879, 6.808, 2.345], [2.462, 3.06, 3.742], [3.625, 4.865, 9.808], [1.602, 1.618, 7.746], [0.874, 8.105, 11.296], [4.917, 7.393, 5.788], [7.101, 9.511, 6.594], [5.719, 4.716, 11.531], [9.871, 6.993, 3.581], [3.324, 7.81, 9.903], [8.218, 3.318, 0.864], [6.925, 1.053, 5.511], [5.537, 10.046, 9.211], [7.466, 5.408, 3.081]]}}, "structure_relaxed_by_dft": {"cubic_cell_side_angstrom": 11.538, "positions_angstrom": {"Al": [[10.264, 8.374, 6.58], [9.021, 9.524, 1.682], [3.777, 0.839, 5.241], [9.223, 2.419, 7.029], [2.798, 4.57, 1.097], [6.393, 7.493, 1.041], [4.886, 5.135, 4.702], [3.51, 10.85, 7.167], [1.539, 3.727, 9.39], [7.765, 0.492, 2.442], [0.722, 6.812, 5.144]], "K": [[10.557, 0.249, 4.527], [8.411, 5.407, 6.461], [6.721, 6.852, 8.9], [5.287, 2.344, 8.187], [3.619, 9.071, 3.261], [10.926, 1.216, 11.388], [5.275, 2.397, 2.486]], "O": [[6.72, 3.462, 0.131], [2.287, 9.841, 7.747], [0.118, 6.984, 10.4], [0.986, 2.97, 4.472], [5.306, 1.507, 5.636], [8.341, 1.824, 1.44], [0.568, 0.404, 8.1], [6.453, 6.183, 11.395], [5.151, 8.801, 0.94], [1.889, 5.968, 1.453], [4.739, 11.182, 8.377], [2.841, 1.021, 6.864], [2.336, 3.301, 2.162], [9.088, 3.35, 8.524], [3.846, 10.675, 5.472], [11.04, 6.115, 2.798], [11.408, 3.857, 9.737], [6.376, 11.26, 1.596], [3.034, 1.505, 3.863], [6.355, 4.535, 3.934], [9.647, 10.329, 0.243], [6.73, 6.681, 2.482], [6.045, 8.52, 5.853], [8.668, 5.937, 4.0], [0.196, 9.554, 10.556], [3.928, 6.476, 10.331], [10.527, 7.438, 5.004], [2.26, 7.525, 8.755], [0.967, 2.911, 7.109], [4.476, 6.84, 4.337], [1.507, 7.382, 3.688], [2.766, 4.685, 8.496], [5.085, 4.345, 9.971], [8.971, 10.861, 2.748], [3.683, 7.887, 6.652], [7.271, 1.162, 3.957], [5.479, 5.85, 6.335], [7.524, 8.936, 0.835], [2.421, 8.434, 11.158], [10.406, 7.185, 7.876], [4.558, 4.67, 1.038], [7.611, 2.149, 6.442], [3.547, 4.036, 4.438], [4.577, 8.773, 9.478], [10.878, 9.983, 6.803], [6.741, 9.493, 8.199], [10.239, 3.336, 5.901], [8.202, 4.447, 1.97], [9.319, 3.484, 11.217], [0.622, 5.211, 5.737], [8.531, 8.7, 6.462], [1.031, 7.916, 6.418], [9.829, 0.817, 7.039], [9.43, 5.673, 9.735], [2.509, 4.276, 10.885], [0.471, 8.109, 1.285], [7.1, 11.024, 6.031], [9.964, 10.874, 9.204], [9.43, 8.147, 2.617], [9.441, 8.325, 10.011], [2.118, 2.089, 9.235], [6.142, 10.513, 10.602]], "Si": [[10.123, 9.769, 10.374], [0.283, 3.657, 5.786], [10.685, 11.235, 7.77], [9.818, 4.075, 9.767], [2.27, 8.302, 7.333], [10.302, 7.029, 9.462], [6.227, 9.998, 0.616], [0.885, 6.862, 2.289], [2.464, 3.027, 3.746], [3.59, 4.992, 9.82], [1.614, 1.576, 7.802], [0.814, 8.221, 11.239], [4.941, 7.328, 5.814], [7.147, 9.492, 6.579], [5.729, 4.735, 11.468], [9.851, 6.958, 3.556], [3.301, 7.901, 9.925], [8.183, 3.291, 0.836], [6.857, 1.054, 5.508], [5.55, 10.049, 9.163], [7.429, 5.377, 3.073]]}}, "run_times": ["melt and quench on the learned potential PET-MAD-S 1.6 (with VASP's single points, to correct its pressure), 6 runs (100 to 101 atoms): 3,431 to 6,521 s each on 4 vCPUs (AMD EPYC, Intel Xeon).", "r²SCAN+rVV10 relaxation in VASP, 6 runs (100 to 101 atoms): 536 to 1,394 s each on 16 vCPUs (AMD EPYC, Intel Xeon).", "r²SCAN response to a field in VASP, 4 runs (100 to 101 atoms): 1,096 to 2,314 s each on 16 vCPUs (AMD EPYC, Intel Xeon).", "r²SCAN+rVV10 force constants in VASP, 4 runs (100 to 101 atoms): 490 to 852 s each on 16 vCPUs (AMD EPYC, Intel Xeon).", "r²SCAN+rVV10 elastic constants in VASP, 6 runs (100 to 101 atoms): 989 to 1,390 s each on 16 vCPUs (AMD EPYC).", "HSE06 levels in VASP, 4 runs (100 to 101 atoms): 152 to 180 s each on 16 vCPUs (AMD EPYC, Intel Xeon).", "r²SCAN optical spectrum in VASP, 4 runs (100 to 101 atoms): 418 to 823 s each on 16 vCPUs (AMD EPYC, Intel Xeon).", "r²SCAN response to a field in VASP (again, by damped steps, as the Born charges had missed their sum rule) (101 atoms): 1,606 s on 16 vCPUs (Intel Xeon)."]}